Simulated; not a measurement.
{"formula": "C6H18N2O10Te2V2", "space_group": "P2_1/c", "property": "magnetic ground state among collinear orders", "method": {"name": "r²SCAN+U+rVV10 (U = 1 eV on V)", "program": "dft", "known_error": "On oxides and halides with a U in our tests, it told rightly whether a magnet has a net moment or is an antiferromagnet in 158 of 184, missed measured ordered moments by 0.3 μB on average, and gave an order to 10 of 11 that really have none. Its competing phases and elements may have used any of our builds. Put on one zero, their energies agreed within 0.13 meV per atom in nine of ten, but about one magnetic run in fifty ended in another state."}, "notes": ["The values leave out spin–orbit coupling.", "In our tests on oxides, the gap in r²SCAN with a U missed measured ones by 0.5 eV on average, and was about as often too wide as too narrow."], "structure": {"cell": {"a": 10.643, "b": 6.308, "c": 11.423, "beta": 104.9}, "sites": [["N", "4e", 0.1483, 0.1722, 0.006], ["H", "4e", 0.0105, 0.6857, 0.4161], ["H", "4e", 0.0196, 0.0948, 0.412], ["H", "4e", 0.0589, 0.2032, 0.819], ["H", "4e", 0.0949, 0.5359, 0.6251], ["H", "4e", 0.1769, 0.0976, 0.383], ["H", "4e", 0.1734, 0.0715, 0.629], ["H", "4e", 0.2116, 0.0606, 0.9848], ["H", "4e", 0.2674, 0.196, 0.183], ["H", "4e", 0.3113, 0.1356, 0.5741], ["V", "4e", 0.317, 0.7085, 0.3247], ["C", "4e", 0.0444, 0.0644, 0.0499], ["C", "4e", 0.0972, 0.1948, 0.3965], ["C", "4e", 0.2312, 0.1996, 0.6058], ["O", "4e", 0.1634, 0.6491, 0.302], ["O", "4e", 0.3096, 0.6831, 0.6677], ["O", "4e", 0.354, 0.5793, 0.9109], ["O", "4e", 0.3686, 0.5155, 0.4726], ["O", "4e", 0.4615, 0.545, 0.2889], ["Te", "4e", 0.461, 0.6828, 0.6085]], "relaxed_in": "r²SCAN+U+rVV10 (U = 1 eV on V)", "starting_structure": "a measured one from the Crystallography Open Database"}, "values": {"magnetic_order": "none", "kind_of_order_is_decided_in_this_method": true, "net_moment_μB_per_formula_unit": 0.0}, "ground_state": {"method": "r²SCAN+U+rVV10", "program": "dft", "energy_above_hull_meV_per_atom": 208}, "notes_on_the_results": {"notes": ["No moments survive from a start with parallel spins."]}}